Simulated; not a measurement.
{"formula": "LaZnInSe3", "space_group": "Pnma", "property": "relaxed structure and formation energy", "method": {"name": "r²SCAN+rVV10", "program": "dft"}, "notes": ["A learned potential took the relaxation's first steps, and DFT finished it. No distortion of lower symmetry was looked for, except any that an order of spins or orbitals brings, so the crystal may be unstable against one.", "The hull is built from a list of measured and predicted phases of these elements, in the same method. Most of those were relaxed by a learned potential and then loosely by DFT, which in a few left the potential's cell as it was.", "A label such as Se1 counts that element's sites, in the structure's order.", "Our list of phases has no other structure of this formula, so none was compared.", "The gap in r²SCAN+rVV10 is typically 20 to 30% too narrow, by our tests."], "values": {"formation_energy_eV_per_atom": -1.283, "energy_above_hull_meV_per_atom": 84, "cohesive_energy_eV_per_atom": 4.06, "band_gap_eV": 1.28, "gap_is_direct": false, "least_direct_gap_eV": 1.33, "density_g_per_cm3": 5.82, "volume_Å3_per_atom": 26.43, "magnetic_order": "none", "dimensions_of_bonding": 3, "is_polar": false, "nearest_neighbours_Å": {"Zn–Se": 2.43, "La–Se": 3.01, "In–Se": 3.09}, "neighbours": {"La": "7 Se at 3.01 to 3.19 Å", "Zn": "4 Se (1 at 2.43, 1 at 2.44 and 2 at 2.53 Å) and 2 In at 3.51 Å [ZnSe₄ tetrahedron, angles 104 to 120°]", "In": "7 Se at 3.09 to 3.54 Å and 2 Zn at 3.51 Å [1 more Se at 4.07 Å]", "Se1": "1 Zn at 2.43 Å, 3 La (2 at 3.01 and 1 at 3.11 Å) and 2 In at 3.54 Å", "Se2": "2 Zn at 2.53 Å (118° apart), 2 La at 3.12 and 3.19 Å and 2 In at 3.27 Å", "Se3": "1 Zn at 2.44 Å, 2 La at 3.05 Å and 3 In (1 at 3.09 and 2 at 3.25 Å)"}, "shortest_distances_of_other_pairs_Å": {"La–Zn": 3.8}, "lowest_mixture_of_other_formulas": [{"formula": "La2Se3", "space_group": "Pnma", "share_of_atoms": 0.417, "formation_energy_eV_per_atom": -2.356, "structure_is_by_analogy": true}, {"formula": "ZnSe", "space_group": "F-43m", "share_of_atoms": 0.333, "formation_energy_eV_per_atom": -0.828, "structure_is_from": "the Materials Project"}, {"formula": "InSe", "space_group": "R3m", "share_of_atoms": 0.167, "formation_energy_eV_per_atom": -0.654, "structure_is_from": "the Materials Project"}, {"formula": "In", "share_of_atoms": 0.083}], "energy_above_that_mixture_meV_per_atom": 84}, "structure": {"cell": {"a": 11.808, "b": 4.336, "c": 12.389}, "sites": [["La", "4c", 0.0182, 0.25, 0.1771], ["Zn", "4c", 0.2512, 0.25, 0.8007], ["In", "4c", 0.1655, 0.25, 0.5085], ["Se", "4c", 0.1079, 0.25, 0.9414], ["Se", "4c", 0.2814, 0.25, 0.1993], ["Se", "4c", 0.4516, 0.25, 0.8478]], "relaxed_in": "r²SCAN+rVV10", "before_relaxation": {"source": "a calculated one from the Open Quantum Materials Database", "space_group": "Pnma", "cell": {"a": 11.876, "b": 4.388, "c": 12.54}, "sites": [["La", "4c", 0.0178, 0.25, 0.1782], ["Zn", "4c", 0.2509, 0.25, 0.8], ["In", "4c", 0.1685, 0.25, 0.5058], ["Se", "4c", 0.1055, 0.25, 0.9407], ["Se", "4c", 0.2811, 0.25, 0.1978], ["Se", "4c", 0.4528, 0.25, 0.8455]]}}, "notes_on_the_results": {"notes": ["Through its 7 Se, La shares edges with 4 La, 4 Zn and 6 In, and corners with 2 La, 1 Zn and 4 In. Through its 4 Se, Zn shares edges with 4 La and 3 In, and corners with 1 La, 2 Zn (Zn–Se–Zn 118°) and 3 In. Through its 7 Se, In shares faces with 2 In, edges with 6 La, 3 Zn and 2 In, and corners with 4 La and 3 Zn.", "The formation energy is relative to double hcp La, hcp Zn, fcc In and trigonal Se.", "No moments survive from a start with parallel spins.", "The band gap is indirect, from Γ to a point near k = (0, 0, 0.41). At their nearest, the two edges' k-points lie 0.21 Å⁻¹ apart. The least direct gap lies at Γ. Here k is in the reciprocal axes of the conventional cell."], "on_the_method": {"known_error": "On compounds with a large volume per atom in our tests, it missed measured formation enthalpies by 0.06 eV per atom and volumes by 1.7% on average. Its competing phases and elements may have used any of our builds. Put on one zero, their energies agreed within 0.13 meV per atom in nine of ten, but about one magnetic run in fifty ended in another state."}}, "run_times": {"relaxation_and_ground_state": ["The learned potential PET-MAD, first guess at the structure, which DFT may not use (24 atoms): 12 s on 4 vCPUs (Intel Xeon).", "r²SCAN+rVV10 single point (24 atoms, 20 k-points, spin-polarised): 21 s on 16 vCPUs (Intel Xeon).", "r²SCAN+rVV10 relaxation, 2 runs (24 atoms): 20 s (20 k-points, 7 steps) and 20 s (84 k-points, 2 steps) on 16 vCPUs (AMD EPYC).", "r²SCAN+rVV10 single point with band energies, 3 runs (24 atoms, 20 k-points): from 10 s (bands at 8 k-points) to 31 s (bands at 55 k-points) on 16 vCPUs (AMD EPYC), summing to 56 s.", "Together these used 32 vCPU-minutes."]}}